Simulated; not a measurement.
{"formula": "NiPt6Au", "space_group": "P4/mmm", "property": "magnetocrystalline anisotropy and orbital moments", "method": {"name": "r²SCAN with spin–orbit coupling, in the projected form, by second variation, summed by tetrahedra", "program": "dft", "known_error": "On 20 ferromagnetic metals in our tests, given their measured structures and orders, it had the measured easy direction for 16 and the anisotropy constant within a factor of two for 10, but another order can reverse its sign. r²SCAN has no unique form for spins that can tilt. On 60 random magnets with small cells, in the DFT code but with smearing, older PAW data and coarser k-meshes, the spin–orbit part in its multicollinear form, which we trust less, differed from the projected form's by a median of 21%, and had the other sign for 6. In the projected form, second variation came within 10% of self-consistent runs for 56 of the 58 of those that had both."}, "notes": ["In the calculated order, spins are opposed in all of the Ni–Ni pairs at 3.92 Å and in none at 5.54 Å. The real crystal's pattern can be another.", "The anisotropy is for 0 K, and includes the dipolar energy. We haven't tested the orbital moments against measurements.", "The remaining notes are on the crystal's structure and ground state.", "r²SCAN can give a metal moments that are too large, or that the real one lacks, and can choose the wrong order."], "caution": "Some of these results are doubtful; see the notes after them.", "values": {"anisotropy_constant_MJ_per_m3": 0.062, "anisotropy_energy_meV_per_magnetic_atom": 0.047, "easy_axis": "c", "direction_is_clear_of_the_k_point_error": false, "orbital_moments_μB": {"spins along c": {"Ni": 0.032}, "spins along a": {"Ni": 0.025}}}, "structure": {"cell": {"a": 3.92, "c": 7.838}, "sites": [["Ni", "1a", 0, 0, 0], ["Pt", "1c", 0.5, 0.5, 0], ["Pt", "1d", 0.5, 0.5, 0.5], ["Pt", "4i", 0, 0.5, 0.2372], ["Au", "1b", 0, 0, 0.5]], "relaxed_in": "r²SCAN", "starting_structure": "a calculated one from the Alexandria database"}, "ground_state": {"method": "r²SCAN", "program": "dft", "energy_above_hull_meV_per_atom": 35, "magnetic_order": "antiferromagnetic"}, "notes_on_the_results": {"notes": ["Spin–orbit coupling is added to the collinear state by second variation. In r²SCAN the spin moments within atomic spheres are Ni ±1.13 μB.", "The easy axis comes out as c. Spins at right angles to it, along a, cost 0.047 meV per magnetic atom more, so K = 0.062 MJ/m³, to within about 0.129 from the k-points and how they are summed. K is too near its error, so which direction is easier isn't settled.", "In meV per magnetic atom, the energy along a less that along c is made of −0.150 from spin–orbit coupling in second variation with smearing, +0.194 from removing the smearing and +0.002 from the dipolar fields between the atoms (without a sample's shape). Half the change in each element's spin–orbit energy is Ni +0.460, Pt −0.327, Au −0.281. That splits what two elements cause together equally between them, and would add up to the first part if second order were exact. The shares leave out what removing the smearing adds, so they are at best a rough guide to which element causes the anisotropy.", "Orbital moments are means over a site's atoms, projected on orthogonalised (Löwdin) atomic orbitals, in second variation, and positive where parallel to the atom's spin.", "The elements' parts nearly cancel, so second variation may be far off a self-consistent result.", "The dipolar part is summed over the spin density of the run without spin–orbit coupling. It leaves out each atom's field on itself, taking an atom to be all the points that lie nearest to it.", "In its projected form, r²SCAN sees the spin density only along the direction that is being tested, so a tilt of the spins away from that direction has no exchange field.", "By the DFT code's own check, the state without spin–orbit coupling may be unstable. No lower one was sought, and it could have another anisotropy.", "The finest k-mesh has 3,969 points. The directions' energies are summed on it by tetrahedra, which have no smearing but converge more slowly with the k-mesh. The density, the spin and orbital moments and the elements' shares have a Gaussian smearing of 0.1 eV. The PAW data and the cutoff, of 627 eV, are the defaults of the DFT code."]}, "run_times": {"this_property": ["r²SCAN single point (16 atoms, 147 k-points, spin-polarised): 83 s on 8 vCPUs (Intel Xeon).", "NumPy and SciPy, dipolar sum over the spin density: 19 s on 8 vCPUs (Intel Xeon).", "r²SCAN single point with force-theorem magnetic anisotropy, continued from the converged state, 2 runs (16 atoms, 147 k-points, spin-polarised): 9.6 min (1,176-point k-mesh for the non-self-consistent bands) and 30 min (3,969-point k-mesh for the non-self-consistent bands) on 8 vCPUs (Intel Xeon).", "Together these used 5.5 vCPU-hours."]}}